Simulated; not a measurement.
{"formula": "LaPdAl", "space_group": "P-62m", "property": "plasma frequency and Fermi velocity", "method": {"name": "r²SCAN", "program": "The DFT code and BoltzTraP2 26.3.1", "known_error": "In our tests on 28 metals, its plasma frequencies missed the measured ones by 13% in the median and were mostly too high, most of all in the magnets Fe and FeSn, at 1.7 and 2.6 times the measured."}, "notes": ["BoltzTraP2 interpolated the bands from 231 irreducible k-points. The sums over the Fermi surface are at 300 K, without spin–orbit coupling. The plasma frequency is Drude's, unscreened. All electrons are taken to have one mean free path λ, which isn't calculated. Correlations that make electrons heavier are left out."], "structure": {"cell": {"a": 7.31, "c": 4.286}, "sites": [["La", "3f", 0.4222, 0, 0], ["Pd", "1a", 0, 0, 0], ["Pd", "2d", "1/3", "2/3", 0.5], ["Al", "3g", 0.7777, 0, 0.5]], "relaxed_in": "r²SCAN", "starting_structure": "a calculated one from the Alexandria database"}, "values": {"plasma_frequency_eV": 2.95, "rms_fermi_velocity_1e5_m_per_s": 3.17, "resistivity_times_mean_free_path_1e-16_ohm_m2": 20.2, "lowest_plasma_frequency_eV": 2.47, "highest_plasma_frequency_eV": 3.73, "resistivity_times_mean_free_path_along_best_axis_1e-16_ohm_m2": 12.7, "resistivity_times_mean_free_path_along_worst_axis_1e-16_ohm_m2": 28.8}, "ground_state": {"method": "r²SCAN", "program": "dft", "energy_above_hull_meV_per_atom": 0, "magnetic_order": "none"}, "notes_on_the_results": {"notes": ["The plasma frequency is 2.47 eV in the ab plane and 3.73 along c, with a root mean square of 2.95. On their own k-mesh, these sums have 0.73 states per eV and atom at the Fermi level.", "The resistivity times λ is 28.8 × 10⁻¹⁶ Ω m² in the ab plane and 12.7 along c, with a harmonic mean of 20.2."]}, "run_times": {"this_property": ["r²SCAN single point with band energies, 2 runs (9 atoms, 324 k-points): 23 s (bands at 48 k-points) and 28 s (bands at 96 k-points) on 4 vCPUs (AMD EPYC).", "r²SCAN single point with band energies, 3 runs (9 atoms, 324 k-points): from 14 s (bands at 231 k-points) to 19 s (bands at 320 k-points) on 16 vCPUs (AMD EPYC), summing to 52 s.", "BoltzTraP2, band interpolation and Boltzmann transport, 3 runs (9 atoms, 7 bands): from 2 s (48 irreducible k-points) to 3 s (231 irreducible k-points) on 4 vCPUs (AMD EPYC), summing to 7 s.", "Together these used 18 vCPU-minutes."]}}